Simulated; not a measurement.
{"formula": "RbCuVTe3", "space_group": "P2_1/m", "property": "electric field gradients and quadrupole couplings", "method": {"name": "r²SCAN+rVV10", "program": "dft", "known_error": "In our tests on 74 crystals, none a known magnet or with a U, 83 quadrupole couplings lay typically 10% from the measured ones, but small ones can be far off, and in four salts with nearly degenerate d orbitals Fe's Mössbauer splittings were mostly 1.6 to 3 times too large."}, "notes": ["The gradients are for atoms at rest. Vzz is the tensor's principal value of largest size. A coupling is the size of eQVzz/h, for the isotope's tabulated quadrupole moment Q (Stone, IAEA, INDC(NDS)-0833, 2021). A site's number counts its element's sites in the structure's order.", "Spin–orbit coupling is left out, which can move the gradients at and beside Te. In our tests it moved some heavy elements' by next to nothing, and Bi's in Bi₂Se₃ by over half.", "The remaining notes are on the crystal's structure and ground state.", "r²SCAN+rVV10 can choose the wrong magnetic order, or give one to a crystal that really has none."], "caution": "Some of these results are doubtful; see the notes after them.", "values": {"sites": {"Rb": {"Vzz_1e21_V_per_m2": -3.22, "asymmetry": 0.28, "isotope": "87Rb", "quadrupole_coupling_size_MHz": 10.4, "highest_NQR_line_MHz": 5.26}, "Cu": {"Vzz_1e21_V_per_m2": -1.16, "asymmetry": 0.47, "isotope": "63Cu", "quadrupole_coupling_size_MHz": 6.16, "highest_NQR_line_MHz": 3.19}, "V": {"Vzz_1e21_V_per_m2": -4.79, "asymmetry": 0.49, "isotope": "51V", "quadrupole_coupling_size_MHz": 6.02, "highest_NQR_line_MHz": 1.26}, "Te1": {"Vzz_1e21_V_per_m2": -18.8, "asymmetry": 0.12}, "Te2": {"Vzz_1e21_V_per_m2": -19.3, "asymmetry": 0.33}, "Te3": {"Vzz_1e21_V_per_m2": 16.2, "asymmetry": 0.85}}}, "structure": {"cell": {"a": 9.45, "b": 3.973, "c": 10.46, "beta": 117.58}, "sites": [["Rb", "2e", 0.018, 0.25, 0.2585], ["Cu", "2e", 0.5183, 0.25, 0.5982], ["V", "2e", 0.4691, 0.25, 0.1642], ["Te", "2e", 0.3375, 0.25, 0.8647], ["Te", "2e", 0.6766, 0.25, 0.4477], ["Te", "2e", 0.7403, 0.25, 0.8563]], "relaxed_in": "r²SCAN+rVV10", "starting_structure": "a calculated one from the Alexandria database"}, "ground_state": {"method": "r²SCAN+rVV10", "program": "dft", "energy_above_hull_meV_per_atom": 16, "magnetic_order": "antiferromagnetic"}, "notes_on_the_results": {"notes": ["By Löwdin's projections, Cu's d orbitals hold 9.76 electrons, and dxy + dx²−y² − (dxz + dyz)/2 − dz² is −0.04, with z along the axis of Vzz. These counts move charge from anions to cations, so they compare only between sites with like neighbours, and to about 0.03 electron. A positive imbalance makes Vzz more positive, but uneven p orbitals, which aren't counted, often outweigh it.", "The gradients are those of the magnetic state, whose order, uneven filling of the orbitals or slight distortion can give a site a gradient or an asymmetry that the structure's symmetry forbids. Where it makes a site's atoms differ, the largest is given. Vzz runs from −1.16 to +1.12 at Cu, from −4.79 to +3.40 at V, from −18.8 to −17.0 at Te1 and from +14.7 to +16.2 at Te3. An NQR line leaves out the hyperfine field of that order, which would split it.", "Where the asymmetry is near 1, Vzz's sign and axis say little.", "The remaining notes are on the crystal's structure and ground state.", "A non-collinear magnetic order, of which none was calculated, is likely to be lower.", "In its magnetic order, a distortion strains the crystal by up to 0.3% and shifts atoms by up to 0.05 Å, which is averaged out in the structure that is given.", "The ground state's band edges weren't searched for again with spin–orbit coupling, so its gap with that may be too wide.", "Calculated moments can open a gap as narrow as this crystal's in one that is really a metal, as r²SCAN's do in TaSe₂, though a real gap may also be wider."]}, "run_times": {"this_property": ["r²SCAN+rVV10 single point with electric field gradients (48 atoms, 96 k-points, spin-polarised): 11 min on 32 vCPUs (Intel Xeon).", "r²SCAN+rVV10 single point (48 atoms, 96 k-points, spin-polarised): 15 min on 32 vCPUs (Intel Xeon).", "Together these used 14 vCPU-hours."]}}